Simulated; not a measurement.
{"formula": "AgC2N3", "space_group": "P3_121", "property": "Pockels effect", "method": {"name": "r²SCAN perturbation theory for χ⁽²⁾, the Raman tensors and the Born charges, and r²SCAN+rVV10 finite displacements for the vibrations at Γ, in a clamped cell at 0 K and at low optical frequency", "program": "The DFT code, with our own scripts for combining those by Veithen, Gonze and Ghosez's formula", "known_error": "The error of these figures isn't known, since our tests against measurement counted no such run."}, "notes": ["The remaining notes are on the crystal's structure and ground state.", "The gap in r²SCAN+rVV10 is typically 20 to 30% too narrow, by our tests."], "values": {"largest_r_pm_per_V": null, "largest_n3r_pm_per_V": null, "largest_n3r_over_the_permittivity_along_the_field_pm_per_V": null}, "structure": {"cell": {"a": 3.415, "c": 23.801}, "sites": [["Ag", "3a", 0.3314, 0, "1/3"], ["C", "6c", 0.0746, 0.4921, 0.214], ["N", "3b", 0.2867, 0, "5/6"], ["N", "6c", 0.1433, 0.6336, 0.2598]], "relaxed_in": "r²SCAN+rVV10", "starting_structure": "a calculated one from the Materials Project"}, "ground_state": {"method": "r²SCAN+rVV10", "program": "dft", "energy_above_hull_meV_per_atom": 411, "magnetic_order": "none"}, "notes_on_the_results": {"notes": ["This run failed a check, so its figures are only in these notes, as calculated, and aren't given as values. The polar vibrations' springs are so weak, above all that of the one at 33 cm⁻¹, that an error of 0.06 eV/Å² in the force constants could change the result by more than a quarter. That vibration's kinetic energy is 53% N, 26% C and 22% Ag. The polar vibrations' springs are so weak, above all that of the one at 57 cm⁻¹, that an error of 0.06 eV/Å² in the force constants could change the result by more than a quarter. That vibration's kinetic energy is 45% N, 40% Ag and 15% C.", "The electrons' response keeps r²SCAN's own gap, which is about 3.9 eV on its k-mesh, though a mesh can miss the band edges. The cell is clamped, as above its acoustic resonances, so the part that a piezoelectric strain adds is left out.", "r in pm/V, with its electrons' and its ions' parts in brackets, and x along a and z along c: r₁₁ = +0.57 (−0.09, +0.66), r₄₁ = +0.50 (0.00, +0.50), and symmetry gives the rest.", "The largest coefficient for any polarisation of the light and direction of the field is 0.86 pm/V, for light polarised at θ = 60° from z and φ = 30° from x, and a field along b. The clamped permittivity along that field is 5.84.", "Of that coefficient, taken as positive, the electrons give −0.07 pm/V and the ions +0.93. The ions' largest parts come from the vibrations at 57 cm⁻¹ (+2.05 pm/V, with its kinetic energy 45% on N, 40% on Ag and 15% on C), 69 cm⁻¹ (−1.42 pm/V, with 66% on N, 20% on Ag and 13% on C) and 33 cm⁻¹ (+0.71 pm/V, with 53% on N, 26% on C and 22% on Ag). An error of 0.06 eV/Å² in the force constants could change the largest r by up to about 1.68 pm/V.", "The electrons' refractive index n at low frequency is 1.723 for light polarised across c and 2.364 along it. A field E changes the refractive index n by −n³rE/2.", "The product n³r reaches 6.01 pm/V, for light polarised at θ = 41° from z and φ = 30° from x, and a field along b. There n is 2.012 and r is 0.74 pm/V, of which the electrons give −0.04 pm/V and the ions +0.78. The ions' largest parts come from the vibrations at 57 cm⁻¹ (+1.98 pm/V, with its kinetic energy 45% on N, 40% on Ag and 15% on C) and 69 cm⁻¹ (−1.53 pm/V, with 66% on N, 20% on Ag and 13% on C). An error of 0.06 eV/Å² in the force constants could change the r in the largest n³r by up to about 1.48 pm/V.", "The ratio of n³r to the clamped permittivity along the field reaches 1.03 pm/V, for about the same light and field as n³r.", "The k-points, the basis and the real-space grids leave an error of up to about 9% of the largest entry of χ⁽²⁾ or of the Raman tensors. That is the program's own bound, whose part from the k-points was 2 to 25 times the true error in our tests. The CN groups are held in one orientation here. In a real crystal such groups often turn or are disordered, which can average their share of the effect away."]}, "run_times": {"this_property": ["r²SCAN DFPT Raman tensors and χ⁽²⁾ with their ground state (18 atoms, 25 k-points, 144-point k-mesh for the field's response in a reduced basis): 10 min on 16 vCPUs (AMD EPYC).", "r²SCAN+rVV10 finite-difference Γ-point phonons with their ground state (18 atoms, 49 k-points): 4.8 min on 16 vCPUs (AMD EPYC).", "r²SCAN DFPT permittivity and Born charges with their ground state (18 atoms, 49 k-points, 144-point k-mesh for the field's response in a reduced basis): 58 s on 16 vCPUs (AMD EPYC).", "Together these used 4.3 vCPU-hours."]}}